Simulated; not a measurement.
{"material": "Pm-3m RuAl(110) on P6₃/mcm Ti₅Si₃(10-10)", "family": "joints between two conductors", "design": {"substrate": "Ti5Si3", "film": "RuAl", "fit": 1}, "method": "One abrupt interface between two stoichiometric slabs in vacuum, at 0 K, with the film strained to the substrate. Indices are on the axes of each space group's standard setting. Each crystal was relaxed beforehand in r²SCAN+rVV10 in VASP. The learned potential PET-MAD ranked its faces and endings, and with D3 chose the arrangement, and but for magnetic metals and some other magnets set the film's thinning and inner displacements and each slab's far face, which DFT holds as they are. r²SCAN+rVV10 in our DFT code (PAW, 480 eV, dipole correction) relaxed up to 6 Å on each side of the interface, and the same atoms of each slab alone, for up to three pairs of endings. The values are those of the pair with the highest work of separation less the cost of its two cuts, which is the potential's less what the bare slabs gain in DFT.", "check_against_measurements": {"summary": "The works were compared with published values for 30 pairs. The 6 pairs of solid elements, whose values rest on estimated surface energies, were 0.27 J/m² off (root mean square), but the 24 of a metal on a carbide, nitride or boride, mostly measured as liquid drops and then raised by 28% (the median by which the solid metals' calculated surface energies exceed their liquids' measured surface tensions), were 1.3 J/m² too high on average, and their differences hardly beat predicting none (1.15 against 1.26 J/m²). The work functions of 41 faces, nearly all of elements, were 0.31 eV off, and 0.11 eV too low on average. Works between other compounds, and the distance, are unchecked. About a fifth of the library was added after this comparison: most of its magnets, ordered alloys and semimetals, every crystal of over 24 atoms, and those with Pr, Nd or a noble gas.", "properties": {"work of separation": {"bar": "missed, with an error in a change of 1.18 J/m², against a bar of 0.45 and 1.44 for predicting no change", "least_change_taken_as_resolved": "1.45 J/m²"}, "contact potential": {"bar": "missed, with an error in a change of 0.41 eV, against a bar of 0.30 and 0.82 for predicting no change", "least_change_taken_as_resolved": "0.45 eV"}}}, "warnings": ["Nothing tests how far the two crystals would react in time, or whether this interface could be grown. Other faces, endings or oxygen contents can give very different values."], "substrate": {"formula": "Ti5Si3", "space_group": "P6_3/mcm", "lattice_lengths_A": [7.44, 7.44, 5.104], "face": "(10-10)", "cells_in_the_ending": 1, "outer_planes_before_relaxing": "Si₂, Ti₂ at 0.4 Å, Ti₂ at 0.9 Å, Ti₂Si₂ at 2.5 Å", "on_the_relaxed_bare_face": "each element's outermost atom lies at a depth of 0.0 Å for Si and 0.4 Å for Ti", "bare_work_function_eV": 4.64}, "film": {"formula": "RuAl", "space_group": "Pm-3m", "lattice_lengths_A": [2.979, 2.979, 2.979], "face": "(110)", "cells_in_the_ending": 1, "outer_planes_before_relaxing": "RuAl, RuAl at 2.1 Å", "on_the_relaxed_bare_face": "each element's outermost atom lies at a depth of 0.0 Å for Ru and 0.0 Å for Al", "note": "The lattice lengths are the unstrained crystal's, and the bare levels the strained film's.", "bare_work_function_eV": 4.83}, "fit": "3 cells of RuAl(110) on 1 of Ti₅Si₃(10-10), with [1-11] along [0001], in 38.0 Å² and 68 atoms; the film is strained by +2.0% and −1.1% in the plane and −0.2% along its normal", "values": {"work_of_separation_J_per_m2": 4.99, "shortest_distance_across_A": 2.3, "contact_potential_eV": 0.19}, "standard_errors": {"work_of_separation_J_per_m2": 0.01, "contact_potential_eV": 0.48, "shortest_distance_across_A": 0.09}, "definitions": {"work_of_separation_J_per_m2": "The energy to part the interface into two relaxed slabs, with the film still strained.", "shortest_distance_across_A": "The shortest distance between an atom of the substrate and one of the film.", "contact_potential_eV": "The film's work function less the substrate's, on the bare faces that join.", "standard_errors": "Rough allowances for tied endings, a field in a slab, charge in r²SCAN's bands or a semimetal's gap on the k-mesh. They aren't statistical, and leave out the method's own error."}, "search": ["the learned potential PET-MAD, with D3's dispersion, relaxed 30 placings of 3 pairs of endings, and has a work of separation of 5.23 J/m² for this one", "Ti₅Si₃ ends, before relaxing and in one cell of its face, in Si₂, Ti₂ at 0.4 Å, Ti₂ at 0.9 Å, Ti₂Si₂ at 2.5 Å", "RuAl ends, before relaxing and in one cell of its face, in RuAl, RuAl at 2.1 Å"], "other_endings": ["in the same DFT with Ti₅Si₃ ending in Ti₂, Ti₂ at 0.5 Å, Si₂ at 0.9 Å, Si₂ at 2.3 Å, which ranks 0.01 J/m² behind: contact potential +1.15 eV and work of separation 5.01 J/m², with a bare work function of 3.68 eV for Ti₅Si₃ and Ru–Ti nearest across (its joined cell's furthest atom, of Ru, moved 0.38 Å)", "in the same DFT with Ti₅Si₃ ending in Ti₂Si₂, Ti₂ at 1.6 Å, Ti₂ at 2.1 Å, Si₂ at 2.5 Å, which ranks 0.68 J/m² behind: contact potential +0.85 eV and work of separation 4.33 J/m², with a bare work function of 3.98 eV for Ti₅Si₃ and Ru–Si nearest across (its joined cell's furthest atom, of Ru, moved 0.35 Å)", "another pair of endings ties with the first, in this ranking or in the potential's alone, so its values could have come first"], "bonding": "shortest distance across 2.30 Å (Ru–Si, the film's atom first); contacts within 1.17 times their covalent radii and 0.7 Å of both atoms' shortest: Ru–Si 10.5 per nm² at 2.30–2.45 Å, Ru–Ti 10.5 per nm² at 2.57–3.02 Å, Al–Ti 21.1 per nm² at 2.82–3.10 Å", "structure": {"cell_A": [[5.104, 0.0, 0.0], [0.0, 7.44, 0.0], [0.0, 0.0, 38.4]], "symbols": "Si Si Ti Ti Ti Ti Ti Ti Si Si Ti Ti Ti Ti Si Si Si Si Ti Ti Ti Ti Ti Ti Si Si Ti Ti Ti Ti Si Si Ru Al Ru Al Ru Al Ru Al Ru Al Ru Al Ru Al Ru Al Ru Al Ru Al Ru Al Ru Al Ru Al Ru Al Ru Al Ru Al Ru Al Ru Al", "substrate_atoms": 32, "positions_from_the_learned_potential_A": [[3.83, 5.2, 7.35], [1.28, 2.25, 7.35], [0.0, 0.01, 7.71], [2.55, 0.01, 7.72], [1.28, 4.68, 8.19], [3.83, 2.78, 8.2], [3.83, 5.54, 9.88], [1.28, 1.9, 9.88], [3.83, 0.82, 9.85], [1.27, 6.62, 9.85], [3.83, 2.79, 11.46], [1.27, 4.65, 11.46], [0.0, 0.0, 11.99], [2.55, 0.0, 11.99], [1.28, 2.26, 12.37], [3.83, 5.18, 12.37], [3.83, 1.46, 13.76], [1.28, 5.98, 13.76], [5.1, 3.72, 14.11], [2.55, 3.72, 14.16], [1.26, 0.93, 14.67], [3.84, 6.52, 14.67], [3.78, 1.83, 16.27], [1.33, 5.62, 16.27], [3.9, 4.52, 16.27], [1.21, 2.92, 16.26], [3.94, 6.41, 17.96], [1.16, 1.02, 17.95], [0.0, 3.72, 18.51], [2.55, 3.72, 18.31], [1.43, 6.07, 18.72], [3.68, 1.37, 18.72], [2.56, 3.71, 31.05], [1.71, 6.19, 31.02], [0.86, 4.95, 28.96], [3.41, 4.95, 28.99], [2.56, 3.71, 26.9], [1.7, 6.19, 26.88], [0.86, 4.96, 24.81], [3.41, 4.95, 24.8], [2.56, 3.71, 22.7], [1.71, 6.21, 22.72], [0.85, 4.91, 20.62], [3.42, 4.99, 20.67], [4.26, 6.19, 31.05], [3.41, 1.23, 31.02], [2.56, 7.43, 28.96], [0.01, 7.43, 28.99], [4.26, 6.19, 26.9], [3.41, 1.23, 26.88], [2.56, 7.43, 24.8], [0.0, 7.43, 24.8], [4.25, 6.2, 22.69], [3.4, 1.22, 22.71], [2.56, 7.43, 20.4], [0.0, 7.44, 20.65], [0.86, 1.23, 31.05], [0.01, 3.71, 31.02], [4.26, 2.47, 28.96], [1.71, 2.47, 28.99], [0.86, 1.23, 26.9], [0.0, 3.71, 26.88], [4.26, 2.46, 24.81], [1.7, 2.47, 24.8], [0.86, 1.22, 22.69], [0.0, 3.71, 22.78], [4.26, 2.51, 20.62], [1.7, 2.44, 20.67]], "relaxed_positions_A": [[3.83, 5.2, 7.35], [1.28, 2.25, 7.35], [0.0, 0.01, 7.71], [2.55, 0.01, 7.72], [1.28, 4.68, 8.19], [3.83, 2.78, 8.2], [3.83, 5.54, 9.88], [1.28, 1.9, 9.88], [3.83, 0.82, 9.85], [1.27, 6.62, 9.85], [3.83, 2.79, 11.46], [1.27, 4.65, 11.46], [0.0, 0.0, 11.99], [2.55, 0.0, 11.99], [1.28, 2.26, 12.37], [3.83, 5.18, 12.37], [3.83, 1.46, 13.76], [1.28, 5.98, 13.76], [5.1, 3.72, 14.12], [2.55, 3.72, 14.19], [1.27, 0.93, 14.68], [3.84, 6.51, 14.68], [3.75, 1.82, 16.28], [1.35, 5.61, 16.28], [3.94, 4.52, 16.28], [1.16, 2.92, 16.28], [3.95, 6.42, 17.96], [1.15, 1.02, 17.96], [0.0, 3.72, 18.54], [2.55, 3.72, 18.31], [1.43, 6.07, 18.74], [3.67, 1.37, 18.74], [2.56, 3.72, 31.09], [1.71, 6.2, 31.06], [0.85, 4.96, 29.0], [3.41, 4.96, 29.03], [2.56, 3.72, 26.93], [1.7, 6.2, 26.92], [0.86, 4.97, 24.84], [3.41, 4.95, 24.82], [2.55, 3.72, 22.71], [1.72, 6.21, 22.73], [0.86, 4.91, 20.65], [3.42, 5.0, 20.67], [4.26, 6.2, 31.09], [3.41, 1.24, 31.06], [2.56, 7.44, 29.0], [0.0, 7.44, 29.03], [4.26, 6.2, 26.93], [3.4, 1.24, 26.92], [2.56, 7.44, 24.83], [0.0, 7.44, 24.82], [4.26, 6.21, 22.71], [3.39, 1.22, 22.73], [2.55, 7.44, 20.43], [0.0, 7.44, 20.63], [0.86, 1.24, 31.09], [0.0, 3.72, 31.06], [4.26, 2.48, 29.0], [1.7, 2.48, 29.03], [0.85, 1.24, 26.93], [0.0, 3.72, 26.92], [4.25, 2.46, 24.84], [1.7, 2.48, 24.82], [0.85, 1.22, 22.71], [0.0, 3.72, 22.8], [4.25, 2.52, 20.65], [1.69, 2.43, 20.67]], "largest_force_eV_per_A": 0.015}, "run_times": ["structure search with the learned potential PET-MAD and D3 (68 atoms): 112 s on 16 vCPUs (Intel Xeon).", "r²SCAN+rVV10 relaxation of a slab in our DFT code, 7 runs (32 to 68 atoms): 26 to 98 s each on 16 vCPUs (AMD EPYC, Intel Xeon).", "r²SCAN+rVV10 single point of a slab in our DFT code, 7 runs (32 to 68 atoms): 24 to 146 s each on 16 vCPUs (AMD EPYC, Intel Xeon)."]}